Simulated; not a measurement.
{"formula": "TlSrLaBr6", "space_group": "P-31c", "property": "spin–orbit splittings at the band edges", "method": {"name": "r²SCAN with spin–orbit coupling", "program": "dft", "known_error": "In our tests on 11 semiconductors with no atom heavier than tellurium, r²SCAN's split-off energies were typically 5% under the measured ones (in Carrier and Wei, arXiv:cond-mat/0403409), while its gaps are usually too narrow, and its spin splittings have had only one test against measurement (Sakano et al., arXiv:1205.3005)."}, "notes": ["The bands, and so the gap, were made self-consistent with spin–orbit coupling, with no atom moved.", "The crystal has an inversion, which with time reversal keeps every level twofold, so no band's spins are split.", "The remaining notes are on the crystal's structure and ground state.", "Without spin–orbit coupling, the gap in r²SCAN+rVV10 of a halide of Tl or Pb is typically about 10% too narrow.", "With spin–orbit coupling a gap in r²SCAN+rVV10 is usually too narrow, so it needn't be nearer the real one than the gap without."], "structure": {"cell": {"a": 7.787, "c": 13.344}, "sites": [["Tl", "2b", 0, 0, 0], ["Sr", "2c", "1/3", "2/3", 0.25], ["La", "2d", "2/3", "1/3", 0.25], ["Br", "12i", 0.0089, 0.3677, 0.6257]], "relaxed_in": "r²SCAN+rVV10", "starting_structure": "a calculated one from the Alexandria database"}, "values": {"r²SCAN_gap_without_the_coupling_eV": 3.75, "r²SCAN_gap_with_the_coupling_eV": 3.63, "valence_top_at": "Γ", "conduction_bottom_at": "Γ", "valence_spin_splitting_meV": 0, "valence_spin_splitting_coefficient_α_eV_Å": 0, "conduction_spin_splitting_meV": 0, "conduction_spin_splitting_coefficient_α_eV_Å": 0}, "ground_state": {"method": "r²SCAN+rVV10", "program": "dft", "energy_above_hull_meV_per_atom": 88, "magnetic_order": "none"}, "notes_on_the_results": {"notes": ["Without the coupling, neither edge is a threefold level that lies clear of the other bands, so no split-off energy is given."]}, "run_times": {"this_property": ["r²SCAN single point, 2 runs (18 atoms): 9 s (18 k-points) and 11 s (75 k-points) on 4 vCPUs (AMD EPYC).", "r²SCAN single point with band energies, 2 runs (18 atoms, 18 k-points): 9 s (bands at 30 k-points) and 17 s (bands at 31 k-points) on 16 vCPUs (Intel Xeon).", "r²SCAN+SOC single point with band energies (18 atoms, 18 k-points, with a search for the band edges over many further k-points): 23 s on 16 vCPUs (Intel Xeon).", "Together these used 14 vCPU-minutes."]}}